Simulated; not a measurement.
{"formula": "MgPtGa6", "space_group": "C2/m", "property": "relaxed structure and formation energy", "method": {"name": "r²SCAN", "program": "dft", "known_error": "On alloys and other crystals with few anions or none in our tests, it missed measured formation enthalpies by 0.05 eV per atom and volumes by 1.5% on average. Its competing phases and elements may have used any of our builds. Put on one zero, their energies agreed within 0.13 meV per atom in nine of ten, but about one magnetic run in fifty ended in another state."}, "notes": ["A learned potential took the relaxation's first steps, and DFT finished it. No distortion of lower symmetry was looked for, except any that an order of spins or orbitals brings, so the crystal may be unstable against one.", "The values with spin–orbit coupling rest on a further run, with no atom moved. All the others leave it out.", "The hull is built from a list of measured and predicted phases of these elements, in the same method. Most of those were relaxed by a learned potential and then loosely by DFT, which in a few left the potential's cell as it was.", "In our tests the cohesive energies of 22 transition metals missed by 0.4 eV per atom on average, and a compound carries its elements' errors in proportion.", "The states at the Fermi level are averaged over about 0.1 eV.", "A label such as Ga1 counts that element's sites, in the structure's order.", "The formation energy is relative to hcp Mg, fcc Pt and α-Ga.", "Our list of phases has no other structure of this formula, so none was compared."], "values": {"formation_energy_eV_per_atom": -0.199, "energy_above_hull_meV_per_atom": 119, "cohesive_energy_eV_per_atom": 3.25, "band_gap_eV": 0.0, "states_at_fermi_level_per_eV_per_atom": 0.32, "unenhanced_sommerfeld_coefficient_mJ_per_K2_per_mol_of_atoms": 0.75, "density_g_per_cm3": 7.19, "volume_Å3_per_atom": 18.41, "magnetic_order": "none", "formation_energy_with_spin_orbit_eV_per_atom": -0.193, "band_gap_with_spin_orbit_eV": 0.0, "states_at_fermi_level_with_spin_orbit_per_eV_per_atom": 0.32, "dimensions_of_bonding": 3, "is_polar": false, "nearest_neighbours_Å": {"Pt–Ga": 2.53, "Ga–Ga": 2.54, "Mg–Pt": 2.78}, "neighbours": {"Mg": "2 Pt at 2.78 Å and 8 Ga (4 at 2.86 and 4 at 3.16 Å)", "Pt": "6 Ga (2 at 2.53 and 4 at 2.56 Å) and 2 Mg at 2.78 Å", "Ga1": "1 Pt at 2.53 Å and 6 Ga (2 at 2.56 and 4 at 2.87 to 3.06 Å)", "Ga2": "4 Ga at 2.54 to 2.94 Å, 1 Pt at 2.56 Å and 2 Mg at 2.86 and 3.16 Å"}, "lowest_mixture_of_other_formulas": [{"formula": "MgPtGa2", "space_group": "Cmcm", "share_of_atoms": 0.5, "formation_energy_eV_per_atom": -0.637, "structure_is_from": "OQMD"}, {"formula": "Ga", "share_of_atoms": 0.5}], "energy_above_that_mixture_meV_per_atom": 119}, "structure": {"cell": {"a": 6.605, "b": 8.704, "c": 5.564, "beta": 112.99}, "sites": [["Mg", "2a", 0, 0, 0], ["Pt", "2c", 0, 0, 0.5], ["Ga", "4i", 0.4152, 0, 0.7195], ["Ga", "8j", 0.1293, 0.2496, 0.7579]], "relaxed_in": "r²SCAN", "before_relaxation": {"source": "a calculated one from the Alexandria database", "space_group": "C2/m", "cell": {"a": 6.491, "b": 8.744, "c": 5.563, "beta": 110.45}, "sites": [["Mg", "2a", 0, 0, 0], ["Pt", "2c", 0, 0, 0.5], ["Ga", "4i", 0.4258, 0, 0.735], ["Ga", "8j", 0.1619, 0.2539, 0.7452]]}}, "notes_on_the_results": {"notes": ["No moments survive from a start with parallel spins."]}, "run_times": {"relaxation_and_ground_state": ["The learned potential PET-MAD, first guess at the structure, which DFT may not use (8 atoms): 10 s on 4 vCPUs (AMD EPYC).", "r²SCAN single point, 3 runs (8 atoms): from 12 s (216 k-points, light settings) to 19 s (216 k-points, spin-polarised, light settings) on 4 vCPUs (Intel Xeon), summing to 45 s.", "r²SCAN single point (8 atoms, 576 k-points): 10 s on 16 vCPUs (AMD EPYC).", "r²SCAN relaxation, 2 runs (8 atoms): 14 s (270 k-points, 10 steps) and 33 s (576 k-points, 13 steps) on 16 vCPUs (AMD EPYC).", "r²SCAN single point with band energies (8 atoms, 7×7×7 k-mesh, bands at 411 k-points): 12 s on 16 vCPUs (AMD EPYC).", "r²SCAN single point with density of states (8 atoms, 180 k-points, 1,440-point k-mesh for the density of states): 8 s on 16 vCPUs (AMD EPYC).", "r²SCAN+SOC single point with density of states (8 atoms, 180 k-points, 1,440-point k-mesh for the density of states): 29 s on 16 vCPUs (AMD EPYC).", "Together these used 32 vCPU-minutes."]}}